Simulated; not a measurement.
{"material": "amorphous Si₀.₈Al₀.₂O₀.₇₆N₀.₇₆ on GaN", "family": "amorphous insulators on GaN and silicon carbide", "design": {"channel": "GaN", "host": "Si", "guest": "Al", "share": 0.2, "nitrogen": 0.5}, "what": "one cell of amorphous Si₀.₈Al₀.₂O₀.₇₆N₀.₇₆", "formula": "Al10N38O38Si40", "method": "Quenched from the melt with the learned potential PET-MAD, which also gave the vibrations, and relaxed with its cell in r²SCAN (our DFT code). The gap with vibrations is from one snapshot, so its difference from the gap at rest is noisy. A gap is at Γ. It passes over one filled level for every 20 anions, and up to as many empty ones that are spread over fewer than ten atoms. The optical permittivity is from r²SCAN in VASP.", "check_against_measurements": {"summary": "Barriers for holes were compared with 18 photoemission values from three groups, mostly of simple oxides on GaN. A change of insulator within one group's values was 0.63 eV off, against 1.03 eV for predicting no change, but among the metal oxides alone it was hardly better than predicting no change. Barriers for electrons failed the same check (1.6 eV off, no better than no change), and oxynitrides, the interface's own dipole and the other properties are unchecked.", "properties": {"barrier for holes": {"bar": "missed, with an error in a change of 0.63 eV, where 0.5 was allowed and predicting no change gives 1.03", "least_change_taken_as_resolved": "0.65 eV"}}, "failed": {"barrier for electrons": "an error in a change of 1.63 eV, against a bar of 0.50 and 1.60 for predicting no change"}}, "known_limit": "Against 12 measured cases on GaN and SiC, ten of this method's conduction edges were within about 0.8 eV, as often high as low. MgO's was about 3 eV too low, and that of an oxide of Al and Ti 1.5 eV too high. So a change in the barrier for electrons between insulators was no better than predicting none.", "caveats": ["By our own rule, a cell is partly crystallised if its cations' strongest Bragg peak is over half a perfect crystal's. Glassy ones have 0.15 to 0.4 of it, and some lie between.", "The hybrid's gaps of these glasses can miss those of real films by about 2 eV either way. Silica's is 9.9 eV against a measured 8.9 (Afanas'ev and Stesmans, 2000), and MgO's barriers on GaN are 2.3 eV for holes and 0.1 for electrons, against a measured 1.2 and 2.8 (Supardan and colleagues, 2019)."], "quench_ps": 14.4, "partly_crystallised": false, "density_g_cm3": 2.638, "optical_permittivity_zz": 2.979, "gap_ev": {"r2scan": 4.111, "hse06": 5.052, "dielectric_dependent_pbe0": 6.585, "dielectric_dependent_pbe0_with_vibrations": 6.335}, "cations": {"Al": {"anions_around": 3.9, "median_bond_angstrom": 1.845}, "Si": {"anions_around": 3.975, "median_bond_angstrom": 1.704}}, "largest_force_left_ev_angstrom": 0.025, "structure_from_learned_potential": {"lattice_angstrom": [[11.696, 0.0, 0.0], [0.0, 11.696, 0.0], [0.0, 0.0, 11.696]], "sites_fractional": [["Si", 0.6766, 0.4544, 0.8079], ["N", 0.5064, 0.3609, 0.3165], ["N", 0.7954, 0.5144, 0.867], ["O", 0.2857, 0.2655, 0.9901], ["N", 0.8396, 0.8446, 0.4562], ["O", 0.4201, 0.5957, 0.9641], ["N", 0.981, 0.2172, 0.2067], ["Si", 0.0777, 0.5565, 0.0494], ["N", 0.6417, 0.1274, 0.7131], ["O", 0.3823, 0.744, 0.162], ["O", 0.6732, 0.6929, 0.148], ["N", 0.4503, 0.1613, 0.8617], ["N", 0.5169, 0.489, 0.5223], ["N", 0.5651, 0.1414, 0.2881], ["Si", 0.4612, 0.8543, 0.7285], ["N", 0.4113, 0.8001, 0.6033], ["Si", 0.4614, 0.0882, 0.2084], ["Si", 0.369, 0.0476, 0.4222], ["Si", 0.0486, 0.3928, 0.729], ["Si", 0.8876, 0.9033, 0.3298], ["O", 0.0698, 0.1454, 0.6304], ["Si", 0.8153, 0.9022, 0.9538], ["Si", 0.6402, 0.5691, 0.203], ["Al", 0.8312, 0.6568, 0.8089], ["Si", 0.4573, 0.5974, 0.8332], ["Si", 0.0056, 0.5127, 0.552], ["Si", 0.378, 0.2522, 0.5877], ["O", 0.8835, 0.585, 0.2543], ["N", 0.6386, 0.2751, 0.4882], ["Al", 0.1772, 0.4034, 0.477], ["Si", 0.0688, 0.6822, 0.7178], ["Si", 0.2825, 0.8129, 0.8237], ["O", 0.8525, 0.1933, 0.5958], ["O", 0.322, 0.4206, 0.1654], ["Si", 0.0171, 0.3087, 0.3171], ["Si", 0.7764, 0.0654, 0.1159], ["Al", 0.6783, 0.312, 0.0289], ["N", 0.8546, 0.8081, 0.2259], ["O", 0.7874, 0.6955, 0.6747], ["O", 0.3124, 0.6073, 0.5473], ["Si", 0.73, 0.9068, 0.5251], ["N", 0.435, 0.7605, 0.3705], ["Al", 0.1432, 0.9187, 0.4173], ["N", 0.6924, 0.5252, 0.3396], ["Si", 0.8937, 0.4185, 0.9151], ["O", 0.585, 0.9004, 0.7564], ["Al", 0.3174, 0.6825, 0.0308], ["N", 0.8454, 0.3297, 0.0206], ["O", 0.2402, 0.019, 0.4595], ["N", 0.6122, 0.8962, 0.2554], ["Si", 0.5595, 0.2302, 0.7833], ["Si", 0.3877, 0.6574, 0.2806], ["O", 0.0546, 0.7196, 0.302], ["Al", 0.4561, 0.8614, 0.2526], ["Al", 0.7115, 0.1628, 0.5723], ["N", 0.3547, 0.9365, 0.7858], ["O", 0.014, 0.4811, 0.9538], ["N", 0.0503, 0.5363, 0.6913], ["O", 0.6914, 0.4248, 0.6694], ["Si", 0.9433, 0.2287, 0.0644], ["O", 0.8081, 0.7605, 0.9294], ["O", 0.3903, 0.5283, 0.7334], ["Si", 0.2779, 0.7383, 0.5812], ["Si", 0.9585, 0.106, 0.3052], ["N", 0.6328, 0.3279, 0.87], ["O", 0.4999, 0.3059, 0.0576], ["N", 0.1969, 0.7782, 0.4629], ["O", 0.7691, 0.9451, 0.6505], ["Si", 0.9616, 0.7568, 0.9598], ["Al", 0.6647, 0.0295, 0.3246], ["O", 0.9088, 0.3947, 0.3516], ["O", 0.0093, 0.7312, 0.6019], ["O", 0.2583, 0.7992, 0.9549], ["N", 0.4121, 0.1849, 0.4581], ["O", 0.8794, 0.5652, 0.4924], ["Si", 0.5514, 0.4826, 0.3781], ["O", 0.424, 0.1046, 0.0802], ["O", 0.7698, 0.9879, 0.8589], ["Al", 0.4718, 0.41, 0.1699], ["O", 0.6307, 0.4576, 0.1172], ["Si", 0.4873, 0.8288, 0.4843], ["N", 0.9907, 0.7011, 0.835], ["N", 0.9942, 0.1968, 0.4133], ["Si", 0.5924, 0.3753, 0.5862], ["O", 0.4709, 0.9673, 0.4737], ["O", 0.5889, 0.5665, 0.8151], ["O", 0.2031, 0.5931, 0.0181], ["Si", 0.1734, 0.1774, 0.7154], ["N", 0.1551, 0.3561, 0.3295], ["Si", 0.1731, 0.2353, 0.9139], ["O", 0.6219, 0.8204, 0.5181], ["N", 0.2016, 0.1068, 0.8456], ["Si", 0.1536, 0.659, 0.3848], ["N", 0.4938, 0.3025, 0.669], ["N", 0.0173, 0.9707, 0.3381], ["Si", 0.6873, 0.9971, 0.7497], ["O", 0.6962, 0.0352, 0.4734], ["O", 0.0919, 0.4834, 0.1668], ["N", 0.4987, 0.5652, 0.2577], ["N", 0.3083, 0.1507, 0.665], ["N", 0.2067, 0.746, 0.716], ["O", 0.9353, 0.3523, 0.7973], ["O", 0.9548, 0.8948, 0.975], ["O", 0.8924, 0.098, 0.0476], ["Si", 0.4155, 0.2166, 0.9935], ["Si", 0.7141, 0.826, 0.1758], ["N", 0.7358, 0.9293, 0.0706], ["Si", 0.9489, 0.6983, 0.2131], ["Si", 0.3397, 0.0828, 0.7949], ["O", 0.4252, 0.7413, 0.8112], ["Al", 0.8693, 0.7197, 0.5563], ["N", 0.9941, 0.6781, 0.0762], ["N", 0.2577, 0.5926, 0.2994], ["N", 0.1551, 0.3091, 0.7834], ["Si", 0.8366, 0.5112, 0.3601], ["O", 0.0613, 0.2397, 0.992], ["N", 0.106, 0.546, 0.4591], ["Si", 0.9778, 0.2206, 0.554], ["N", 0.3048, 0.3788, 0.5617], ["Si", 0.3832, 0.4982, 0.5956], ["Si", 0.5326, 0.2419, 0.3898], ["O", 0.6882, 0.1679, 0.093], ["N", 0.0301, 0.362, 0.5772], ["Si", 0.2123, 0.4578, 0.2373], ["N", 0.819, 0.0403, 0.2709], ["N", 0.3745, 0.0, 0.2762]]}, "structure_after_r2scan": {"lattice_angstrom": [[11.694, -0.068, -0.379], [-0.068, 11.548, -0.101], [-0.379, -0.101, 11.822]], "sites_fractional": [["Si", 0.679, 0.4617, 0.8171], ["N", 0.4987, 0.3581, 0.3206], ["N", 0.8056, 0.5199, 0.869], ["O", 0.2854, 0.2537, 0.9902], ["N", 0.836, 0.8459, 0.4557], ["O", 0.4111, 0.5934, 0.9577], ["N", 0.9791, 0.2114, 0.2042], ["Si", 0.0753, 0.5564, 0.0546], ["N", 0.6461, 0.1319, 0.7163], ["O", 0.3773, 0.7411, 0.1628], ["O", 0.6568, 0.6929, 0.1441], ["N", 0.4553, 0.1682, 0.8622], ["N", 0.516, 0.4912, 0.5198], ["N", 0.5659, 0.1436, 0.2913], ["Si", 0.4703, 0.8556, 0.7308], ["N", 0.4166, 0.7991, 0.6053], ["Si", 0.466, 0.0809, 0.2055], ["Si", 0.3687, 0.0466, 0.4133], ["Si", 0.0476, 0.3928, 0.7296], ["Si", 0.8818, 0.8995, 0.3304], ["O", 0.0723, 0.1422, 0.6196], ["Si", 0.8217, 0.9092, 0.9606], ["Si", 0.6365, 0.5645, 0.198], ["Al", 0.8373, 0.6608, 0.8054], ["Si", 0.4611, 0.5994, 0.8361], ["Si", 0.0074, 0.5175, 0.5541], ["Si", 0.379, 0.25, 0.5854], ["O", 0.874, 0.5823, 0.2518], ["N", 0.6391, 0.2801, 0.4948], ["Al", 0.1716, 0.4029, 0.4815], ["Si", 0.0725, 0.6863, 0.7234], ["Si", 0.2942, 0.8166, 0.8233], ["O", 0.8551, 0.1931, 0.5945], ["O", 0.2976, 0.4047, 0.1711], ["Si", 0.0072, 0.3076, 0.316], ["Si", 0.7692, 0.0683, 0.1159], ["Al", 0.6933, 0.3248, 0.0338], ["N", 0.8456, 0.8048, 0.2234], ["O", 0.7909, 0.6966, 0.6709], ["O", 0.3126, 0.6069, 0.5475], ["Si", 0.7315, 0.9098, 0.5252], ["N", 0.4383, 0.7547, 0.369], ["Al", 0.1413, 0.917, 0.4163], ["N", 0.6866, 0.5295, 0.3396], ["Si", 0.9012, 0.4171, 0.9102], ["O", 0.5971, 0.9001, 0.7586], ["Al", 0.3177, 0.6834, 0.0276], ["N", 0.8574, 0.3277, 0.0128], ["O", 0.2403, 0.0228, 0.4462], ["N", 0.6054, 0.9026, 0.2432], ["Si", 0.5637, 0.2348, 0.7863], ["Si", 0.3831, 0.6516, 0.2777], ["O", 0.0501, 0.7171, 0.3025], ["Al", 0.4528, 0.858, 0.2533], ["Al", 0.7116, 0.1652, 0.5774], ["N", 0.3672, 0.9388, 0.7859], ["O", 0.0264, 0.4772, 0.9489], ["N", 0.0524, 0.5384, 0.6953], ["O", 0.6882, 0.4341, 0.6799], ["Si", 0.9469, 0.2207, 0.0594], ["O", 0.8145, 0.7663, 0.9237], ["O", 0.4006, 0.5283, 0.7297], ["Si", 0.2796, 0.738, 0.5844], ["Si", 0.9558, 0.1022, 0.3023], ["N", 0.6357, 0.3352, 0.8769], ["O", 0.4901, 0.3184, 0.0633], ["N", 0.1973, 0.7788, 0.4658], ["O", 0.7734, 0.952, 0.6511], ["Si", 0.965, 0.7597, 0.9631], ["Al", 0.6669, 0.0323, 0.3231], ["O", 0.898, 0.3916, 0.3456], ["O", 0.0097, 0.7312, 0.6052], ["O", 0.2672, 0.8024, 0.9503], ["N", 0.4141, 0.1831, 0.4581], ["O", 0.8788, 0.5656, 0.4898], ["Si", 0.5497, 0.4836, 0.3767], ["O", 0.4349, 0.1017, 0.0757], ["O", 0.7844, 0.9932, 0.86], ["Al", 0.4439, 0.3991, 0.1804], ["O", 0.6613, 0.4583, 0.1146], ["Si", 0.4862, 0.8256, 0.4872], ["N", 0.9991, 0.7109, 0.8383], ["N", 0.9853, 0.1969, 0.4102], ["Si", 0.5922, 0.3798, 0.5898], ["O", 0.4672, 0.9639, 0.472], ["O", 0.5947, 0.5753, 0.8322], ["O", 0.2008, 0.5997, 0.0392], ["Si", 0.1759, 0.1765, 0.7101], ["N", 0.1447, 0.3557, 0.3356], ["Si", 0.1706, 0.2229, 0.9114], ["O", 0.6232, 0.8212, 0.5192], ["N", 0.2057, 0.1001, 0.8351], ["Si", 0.1521, 0.6569, 0.3869], ["N", 0.4973, 0.3041, 0.6683], ["N", 0.0122, 0.9673, 0.3385], ["Si", 0.6968, 0.001, 0.7511], ["O", 0.6966, 0.0378, 0.4722], ["O", 0.0792, 0.4801, 0.1686], ["N", 0.4913, 0.556, 0.2451], ["N", 0.3093, 0.1519, 0.6631], ["N", 0.2132, 0.7462, 0.7165], ["O", 0.9339, 0.3532, 0.7905], ["O", 0.9608, 0.8972, 0.9938], ["O", 0.8824, 0.0921, 0.0465], ["Si", 0.4191, 0.217, 0.9938], ["Si", 0.704, 0.8269, 0.1675], ["N", 0.7294, 0.9296, 0.0643], ["Si", 0.9408, 0.6947, 0.2104], ["Si", 0.3447, 0.0851, 0.7918], ["O", 0.4353, 0.7446, 0.8146], ["Al", 0.8679, 0.7204, 0.5557], ["N", 0.9865, 0.6734, 0.0769], ["N", 0.2534, 0.5885, 0.304], ["N", 0.1514, 0.3038, 0.7857], ["Si", 0.8311, 0.5112, 0.3572], ["O", 0.0621, 0.2177, 0.988], ["N", 0.1031, 0.5472, 0.4629], ["Si", 0.976, 0.2204, 0.5493], ["N", 0.3049, 0.3768, 0.5606], ["Si", 0.3871, 0.4979, 0.5927], ["Si", 0.5316, 0.2406, 0.3939], ["O", 0.6903, 0.1796, 0.0972], ["N", 0.0291, 0.3635, 0.5766], ["Si", 0.1988, 0.4527, 0.244], ["N", 0.8148, 0.0393, 0.2679], ["N", 0.3743, 0.9988, 0.2697]]}, "run_times": ["r²SCAN and HSE06 on the channel's crystal in our DFT code (4 atoms): 11 s on 16 vCPUs (Intel Xeon).", "melt, quench and vibrations of the glass with PET-MAD, 6 runs (126 atoms): 1,090 to 1,171 s each on 4 vCPUs (Intel Xeon).", "r²SCAN relaxation of the glass in our DFT code, 5 runs (126 atoms): 115 to 308 s each on 16 vCPUs (AMD EPYC, Intel Xeon).", "levels of the glass in our DFT code, once with HSE06 and twice with dielectric-dependent PBE0, 5 runs (126 atoms): 149 to 231 s each on 16 vCPUs (AMD EPYC).", "r²SCAN relaxation of the glass in our DFT code, with no result: 765 s on 16 vCPUs (Intel Xeon).", "melt and quench of the insulator on the channel with PET-MAD, 10 runs (314 atoms): 1,015 to 2,697 s each on 16 vCPUs (AMD EPYC, Intel Xeon).", "r²SCAN relaxation of the stack in our DFT code, 10 runs (404 atoms): 300 to 1,037 s each on 16 vCPUs (AMD EPYC, Intel Xeon)."]}